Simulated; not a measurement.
{"formula": "Cs2MnGeBr6", "space_group": "Fm-3m", "property": "orbital make-up of the electronic states", "method": {"name": "r²SCAN+U+rVV10 (U = 1.7 eV on Mn), with Löwdin's projections of the states", "program": "our DFT code", "known_error": "In our tests on eleven compounds of Cr to Ni, VASP's U, which acts on other orbitals than our DFT code's, gave the d states 1 to 9 points more of the valence edge, in one made the lowest empty state another band's, and moved the d states' centre up by up to 0.4 eV and the anion's p down by up to 0.6 in the five where those were compared, while another choice of orbitals often changes a share by 10 to 60% of itself."}, "notes": ["Our DFT code projects the states on free atoms' orbitals, made orthogonal by Löwdin's method, and our own script averages over energy, so counts and shares are approximate.", "A shell's centre is the mean energy of the middle 80% of its filled states, over all its element's atoms, and its marks are the means around their 10% and 90% points. Its count includes its share of the bonds, so a formally empty shell has one too.", "Energies are from the valence-band top, and states are counted down to −12 eV, or −17 for Cs 5p, Ge 4s, Ge 4p and Br 4p. A shell may have gaps between its marks, so its centre is a mean and needn't be a level. Weight in a distant band can pull a mark far out, and the centre too.", "The U lowers the filled states of the shell that it acts on and raises the empty ones, so these figures depend on its size.", "The shares of the highest filled and the lowest empty state are means over any states that are degenerate with them. Those within 0.3 eV can differ, since a flatter band nearby can outweigh that state.", "The rest of the states lies in shells that aren't named, such as most elements' outer s, or in no orbital, as between the atoms. Most metals' empty p shells aren't projected on, so their neighbours' counts and shares take in part of that weight.", "The empty d shell of Cs isn't projected on, so the other atoms' shares take in part of that weight.", "These states are calculated without spin–orbit coupling, which would split Br 4p and Cs 5p.", "The remaining notes are on the crystal's structure and ground state.", "In our tests on five chlorides and bromides, the gap in r²SCAN with a U was up to 1.5 eV too narrow.", "r²SCAN+U+rVV10 can choose the wrong magnetic order, or give one to a crystal that really has none."], "structure": {"cell": {"a": 10.88}, "sites": [["Cs", "8c", 0.25, 0.25, 0.25], ["Mn", "4a", 0, 0, 0], ["Ge", "4b", 0.5, 0.5, 0.5], ["Br", "24e", 0.2458, 0, 0]], "relaxed_in": "r²SCAN+U+rVV10 (U = 1.7 eV on Mn)", "starting_structure": "a calculated one from the Alexandria database"}, "values": {"filled_shells": {"Cs 5p": {"electrons_per_atom": 6.0, "centre_eV": -7.38, "lower_mark_eV": -7.4, "upper_mark_eV": -7.3}, "Mn 3d": {"electrons_per_atom": 5.2, "centre_eV": -3.77, "lower_mark_eV": -4.6, "upper_mark_eV": -1.7}, "Ge 4s": {"electrons_per_atom": 1.9, "centre_eV": -6.35, "lower_mark_eV": -9.4, "upper_mark_eV": -0.5}, "Ge 4p": {"electrons_per_atom": 1.6, "centre_eV": null, "lower_mark_eV": null, "upper_mark_eV": -2.0}, "Br 4p": {"electrons_per_atom": 5.6, "centre_eV": -2.17, "lower_mark_eV": -4.2, "upper_mark_eV": -1.1}}, "shares_within_0.3_eV_of_the_valence_band_top_percent": {"Br 4p": 64, "Ge 4s": 19, "Mn 3d": 12, "Ge 4p": 3, "the rest": 3}, "shares_within_0.3_eV_of_the_conduction_band_bottom_percent": {"Ge 4p": 53, "Mn 3d": 8, "Br 4p": 7, "the rest": 32}, "shares_of_the_highest_filled_state_percent": {"Br 4p": 65, "Ge 4s": 20, "Mn 3d": 10, "Ge 4p": 2, "the rest": 3}, "shares_of_the_lowest_empty_state_percent": {"Ge 4p": 57, "Br 4p": 3, "Mn 3d": 3, "the rest": 37}}, "ground_state": {"method": "r²SCAN+U+rVV10", "program": "our DFT code", "energy_above_hull_meV_per_atom": 26, "magnetic_order": "antiferromagnetic"}, "notes_on_the_results": {"notes": ["Part of Ge 4p lies far down, among the s bands, which pull its lower mark down to −14.5 eV, and can pull its centre too, which comes out at −5.01 eV, so neither is given as a value.", "The highest energy at which Cs 5p holds most of the states is −7.27 eV, and the next band begins 2.35 eV above that."]}, "run_times": {"this_property": ["Our DFT code, r²SCAN+U+rVV10 single point with density of states (20 atoms, 4×4×4 k-mesh, 9×9×9 k-mesh for the density of states, spin-polarised): 99 s on 16 vCPUs (Intel Xeon)."]}}